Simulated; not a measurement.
{"formula": "Zn3P2", "space_group": "P4_2/nmc", "property": "an insulator's quasiparticle gap, as photoemission measures it", "method": {"name": "a repeat of G₀W₀, starting from the crystal as relaxed in r²SCAN", "program": "VASP 6.6.1", "settings": {"start": "r²SCAN"}, "as_run": ["G₀W₀ was repeated only on a coarser k-mesh and with the smaller bases, with no estimate of the repeat's own error. The corrections for finer meshes and for the largest basis are our DFT code's in both results, and are unchecked."], "by_quantity": ["band gap, least direct gap: G₀W₀ from r²SCAN"], "the_first_calculation_in_general": "One step of many-body perturbation theory corrects a starting functional's band edges for screened exchange and correlation. Excitons, phonons and spin–orbit coupling, which usually lower absorption edges, are left out. Started from r²SCAN it averaged 0.1 eV above 24 simple solids' measured gaps, and started from HSE06 0.3, scattering by 0.2. From r²SCAN, shallow filled d levels left gaps too narrow, by 1.4 eV in CuCl and 0.5 in ZnO, probably partly because our basis is incomplete. Our DFT code calculates the quasiparticle levels. Our own scripts extrapolate them in plane waves and k-points, interpolate the corrections onto the crystal's denser bands, and for heavy atoms may estimate spin–orbit coupling from its effect in r²SCAN."}, "notes": ["VASP repeated G₀W₀ from r²SCAN on the ground state's structure, with its own PAW files, on 1 k-point. VASP also repeated the runs that extrapolate the basis, up to a cutoff of 165 eV in the screening, on a coarse mesh. The corrections for finer meshes and higher cutoffs are our DFT code's."], "caution": "Some of these results are doubtful; see the notes after them.", "structure": {"origin_choice": 2, "cell": {"a": 8.03, "c": 11.336}, "sites": [["Zn", "8g", 0.25, 0.0335, 0.1354], ["Zn", "8g", 0.25, 0.5029, 0.3972], ["Zn", "8g", 0.25, 0.5336, 0.8568], ["P", "4c", 0.75, 0.25, 0.0029], ["P", "4d", 0.25, 0.25, 0.4957], ["P", "8f", 0.0038, 0.9962, 0.25]], "relaxed_in": "r²SCAN", "starting_structure": "a measured one from the Crystallography Open Database"}, "values": {"band_gap_by_G₀W₀_from_r²SCAN_in_eV": 1.25, "least_direct_gap_by_G₀W₀_from_r²SCAN_in_eV": 1.25, "excess_of_the_least_direct_gap_over_the_band_gap_by_G₀W₀_from_r²SCAN_in_eV": 0}, "notes_on_the_results": {"notes": ["Band gap by G₀W₀: 1.25 eV with VASP's runs in place of those of our DFT code, against 1.21 from our DFT code alone.", "G₀W₀ was repeated only on a coarser k-mesh and with the smaller bases, with no estimate of the repeat's own error. The corrections for finer meshes and for the largest basis are our DFT code's in both results, and are unchecked."]}, "run_times": {"this_calculation": ["VASP, G₀W₀@r²SCAN quasiparticle energies with their ground state, 3 runs (40 atoms, 1 k-point): from 24 min (1,920 bands, 100 eV screening cutoff) to 47 min (3,780 bands, 165 eV screening cutoff) on 60 vCPUs, summing to 1.7 h."]}}